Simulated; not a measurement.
{"formula": "CoPtO4", "space_group": "Fdd2", "property": "band gap", "method": {"name": "HSE06, without phonons or spin–orbit coupling", "program": "dft", "known_error": "In our tests HSE06 and r²SCAN disagreed on which magnets are half-metals, as on Co₂MnSi and Co₂FeSi, and we have no test of one spin's gap against measurement."}, "notes": ["HSE06 exaggerates a metal's splitting of the spins, and can make a half-metal of one that really has no such gap, or no moments.", "The calculation keeps the crystal's symmetry, so it could miss a gap that needs orbitals or charges to order, or atoms to pair.", "Spin–orbit coupling, which is left out, can open a gap in a partly filled 4d or 5d shell.", "The remaining notes are on the crystal's structure and ground state.", "r²SCAN+U can choose the wrong magnetic order, or give one to a crystal that really has none."], "caution": "The crystal's structure or ground state is in some doubt; see the notes after the results.", "values": {"band_gap_eV": 0.0, "gap_of_one_spin_eV": 2.45, "sizes_of_the_largest_moments_within_atomic_spheres_μB": {"Pt": 0.29, "O": 0.18}}, "structure": {"cell": {"a": 8.702, "b": 8.998, "c": 6.018}, "sites": [["Co", "8a", 0, 0, 0], ["Pt", "8a", 0, 0, 0.4926], ["O", "16b", 0.1067, 0.0854, 0.7528], ["O", "16b", 0.1084, 0.0873, 0.2385]], "relaxed_in": "r²SCAN+U (U = 2.3 eV on Co)", "starting_structure": "a calculated one from the Alexandria database"}, "ground_state": {"method": "r²SCAN+U", "program": "dft", "energy_above_hull_meV_per_atom": 34, "band_gap_eV": 0.0, "band_gap_with_spin_orbit_eV": 0.0, "magnetic_order": "ferromagnetic"}, "notes_on_the_results": {"notes": ["It is a half-metal in HSE06: the majority spin has a gap of 2.45 eV, with the Fermi level about 0.7 eV above the gap's lower edge.", "In r²SCAN+U it is a half-metal too.", "The remaining notes are on the crystal's structure and ground state.", "The crystal's relaxation began in space group I4_1md with 12 atoms in the primitive cell, and didn't keep that symmetry.", "The crystal comes out as a metal with its U, which suits insulators: a U favours moments, and an order of charges or orbitals that would open a gap can be missed."]}, "run_times": {"this_property": ["HSE06 single point with band energies (12 atoms, 5×5×5 k-mesh, bands at 9 k-points, spin-polarised): 80 s on 16 vCPUs (AMD EPYC).", "PBEsol+U single point (12 atoms, 3×3×3 k-mesh, spin-polarised): 8 s on 4 vCPUs (AMD EPYC).", "HSE06 single point (12 atoms, 5×5×5 k-mesh, spin-polarised): 31 s on 16 vCPUs (AMD EPYC).", "Together these used 30 vCPU-minutes."]}}